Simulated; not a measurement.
{"material": "amorphous La₀.₆Hf₀.₄O₁.₇ on Si₃Ge", "family": "amorphous insulators on silicon, germanium and other cubic channels", "design": {"channel": "Si3Ge", "host": "La", "guest": "Hf", "share": 0.4, "nitrogen": 0}, "what": "one cell of amorphous La₀.₆Hf₀.₄O₁.₇", "formula": "Hf15La22O63", "method": "Quenched from the melt with the learned potential PET-MAD, which also gave the vibrations, and relaxed with its cell in r²SCAN (our DFT code). The gap with vibrations is from one snapshot, so its difference from the gap at rest is noisy. A gap is at Γ. It passes over one filled level for every 20 anions, and up to as many empty ones that are spread over fewer than ten atoms. The optical permittivity is from r²SCAN in VASP.", "check_against_measurements": {"summary": "This method failed its check, against internal photoemission from one group on 12 channels and photoemission from seven groups on silicon. Between channels, a change in the insulator's conduction edge over the channel's valence edge was 0.68 eV off (root mean square), where 0.5 was allowed and predicting no change gives 0.70. A change of insulator was 0.69 eV off for electrons, against 0.64, and 0.87 for holes, against 0.92. Without silica, both were about twice as far off as predicting no change. Against internal photoemission, the conduction edges of insulators other than silica lay 0.5 eV too low on silicon, on average, and 0.5 eV too high on germanium. Barriers for holes were 0.7 eV too high on average, and Al₂O₃'s and HfO₂'s on silicon 0.9 to 2.3 eV too high. Nine of the alloy channels weren't compared, SiGe among them. The channel's gap, which the barrier for electrons subtracts, is unchecked, as are the density, the permittivity and the bonds.", "properties": {}}, "caveats": ["By our own rule, a cell is partly crystallised if its cations' strongest Bragg peak is over half a perfect crystal's. Glassy ones have 0.15 to 0.4 of it, and some lie between.", "The hybrid's gaps of these glasses can miss those of real films by about 2 eV either way. Silica's is 9.9 eV against a measured 8.9 (Afanas'ev and Stesmans, 2000)."], "quench_ps": 13.8, "partly_crystallised": false, "density_g_cm3": 7.128, "optical_permittivity_zz": 4.111, "gap_ev": {"r2scan": 4.181, "hse06": 5.22, "dielectric_dependent_pbe0": 5.903, "dielectric_dependent_pbe0_with_vibrations": 5.703}, "cations": {"Hf": {"anions_around": 5.8, "median_bond_angstrom": 2.08}, "La": {"anions_around": 6.727, "median_bond_angstrom": 2.473}}, "largest_force_left_ev_angstrom": 0.056, "structure_from_learned_potential": {"lattice_angstrom": [[11.638, 0.0, 0.0], [0.0, 11.638, 0.0], [0.0, 0.0, 11.638]], "sites_fractional": [["Hf", 0.1787, 0.7158, 0.5281], ["O", 0.658, 0.6043, 0.9369], ["O", 0.0816, 0.817, 0.0416], ["La", 0.8328, 0.1085, 0.5384], ["Hf", 0.7354, 0.4424, 0.4107], ["La", 0.6243, 0.2864, 0.6911], ["La", 0.1969, 0.7982, 0.2482], ["La", 0.2394, 0.4136, 0.7169], ["O", 0.6718, 0.2982, 0.4887], ["O", 0.285, 0.6601, 0.3902], ["O", 0.325, 0.7852, 0.0905], ["La", 0.5905, 0.6221, 0.7435], ["O", 0.5694, 0.4885, 0.3495], ["O", 0.6642, 0.8444, 0.7814], ["O", 0.1533, 0.0284, 0.9017], ["La", 0.8017, 0.2021, 0.2105], ["La", 0.8998, 0.8139, 0.4318], ["O", 0.4483, 0.7468, 0.8576], ["Hf", 0.6301, 0.8978, 0.6156], ["La", 0.0898, 0.6198, 0.9773], ["O", 0.3655, 0.2712, 0.1203], ["O", 0.9881, 0.4286, 0.7634], ["O", 0.8051, 0.2337, 0.7108], ["O", 0.1759, 0.4232, 0.4925], ["La", 0.7981, 0.4359, 0.9058], ["Hf", 0.3181, 0.4058, 0.0066], ["O", 0.3732, 0.3064, 0.8804], ["O", 0.0611, 0.6364, 0.4205], ["La", 0.7904, 0.0903, 0.8817], ["Hf", 0.3584, 0.9239, 0.554], ["Hf", 0.9601, 0.9225, 0.1131], ["O", 0.6005, 0.8642, 0.0102], ["La", 0.5591, 0.1049, 0.4086], ["O", 0.0457, 0.4273, 0.2895], ["Hf", 0.1847, 0.5273, 0.3312], ["Hf", 0.2995, 0.3004, 0.4484], ["O", 0.8027, 0.4114, 0.2628], ["Hf", 0.0119, 0.3366, 0.4322], ["O", 0.9582, 0.0935, 0.1255], ["O", 0.7152, 0.4699, 0.7245], ["Hf", 0.6477, 0.9389, 0.171], ["O", 0.1537, 0.3871, 0.0286], ["O", 0.0009, 0.8292, 0.2571], ["O", 0.7182, 0.0337, 0.3071], ["O", 0.902, 0.9289, 0.9377], ["La", 0.5541, 0.6907, 0.398], ["La", 0.0354, 0.8933, 0.7776], ["O", 0.5877, 0.0788, 0.8479], ["O", 0.3817, 0.9957, 0.9406], ["O", 0.9007, 0.5835, 0.0432], ["O", 0.7033, 0.0789, 0.0703], ["O", 0.1669, 0.6073, 0.6743], ["La", 0.5365, 0.1902, 0.0166], ["O", 0.1466, 0.2438, 0.8047], ["O", 0.7643, 0.6214, 0.3913], ["La", 0.9512, 0.5833, 0.6529], ["Hf", 0.2388, 0.9017, 0.9907], ["O", 0.4374, 0.4927, 0.1067], ["O", 0.2025, 0.7859, 0.857], ["O", 0.345, 0.0678, 0.4494], ["O", 0.6351, 0.0785, 0.5914], ["O", 0.9044, 0.2193, 0.3788], ["O", 0.8934, 0.4425, 0.4988], ["O", 0.1388, 0.6125, 0.1851], ["O", 0.4088, 0.542, 0.7099], ["O", 0.1949, 0.9913, 0.1401], ["La", 0.9179, 0.578, 0.2397], ["O", 0.1726, 0.2173, 0.3733], ["Hf", 0.9822, 0.2512, 0.744], ["Hf", 0.5227, 0.9189, 0.8635], ["O", 0.0299, 0.7849, 0.5943], ["Hf", 0.4815, 0.3852, 0.2414], ["O", 0.9641, 0.9915, 0.4397], ["La", 0.0914, 0.196, 0.0113], ["O", 0.2147, 0.8717, 0.4506], ["O", 0.579, 0.7819, 0.2279], ["O", 0.5147, 0.8973, 0.4735], ["La", 0.3052, 0.1188, 0.7849], ["O", 0.9406, 0.6933, 0.8212], ["O", 0.2737, 0.5481, 0.8997], ["La", 0.7903, 0.7541, 0.9507], ["O", 0.6065, 0.2849, 0.1822], ["O", 0.6687, 0.2946, 0.9073], ["O", 0.3223, 0.4269, 0.3198], ["O", 0.2271, 0.9918, 0.6577], ["O", 0.4378, 0.2533, 0.3535], ["O", 0.79, 0.9085, 0.5661], ["O", 0.0341, 0.239, 0.5781], ["Hf", 0.3121, 0.6766, 0.7733], ["O", 0.9566, 0.0694, 0.7225], ["O", 0.4979, 0.0342, 0.2047], ["La", 0.3198, 0.1084, 0.2364], ["O", 0.8046, 0.8522, 0.1376], ["O", 0.339, 0.2722, 0.6134], ["O", 0.6224, 0.724, 0.5773], ["La", 0.4952, 0.6875, 0.0604], ["O", 0.3284, 0.7602, 0.6174], ["O", 0.4607, 0.9459, 0.6965], ["La", 0.1236, 0.062, 0.5011], ["O", 0.9248, 0.2447, 0.9184]]}, "structure_after_r2scan": {"lattice_angstrom": [[11.632, -0.011, -0.503], [-0.011, 11.63, -0.126], [-0.503, -0.126, 11.633]], "sites_fractional": [["Hf", 0.1563, 0.6954, 0.5249], ["O", 0.6429, 0.6134, 0.9468], ["O", 0.0848, 0.8179, 0.0648], ["La", 0.8364, 0.1278, 0.5653], ["Hf", 0.7392, 0.4279, 0.4031], ["La", 0.591, 0.2476, 0.7181], ["La", 0.1998, 0.7992, 0.2588], ["La", 0.2544, 0.4067, 0.7001], ["O", 0.708, 0.2582, 0.4316], ["O", 0.2836, 0.6566, 0.3984], ["O", 0.3299, 0.8414, 0.1113], ["La", 0.5792, 0.6304, 0.744], ["O", 0.5682, 0.4692, 0.3578], ["O", 0.653, 0.8388, 0.7872], ["O", 0.1569, 0.9715, 0.8297], ["La", 0.8005, 0.1931, 0.2401], ["La", 0.8876, 0.8432, 0.4264], ["O", 0.4342, 0.7527, 0.8623], ["Hf", 0.6242, 0.898, 0.6221], ["La", 0.0863, 0.5967, 0.9711], ["O", 0.3656, 0.2614, 0.108], ["O", 0.9778, 0.4528, 0.8121], ["O", 0.7961, 0.2657, 0.7204], ["O", 0.1984, 0.4356, 0.4869], ["La", 0.7884, 0.4423, 0.9113], ["Hf", 0.3262, 0.3974, 0.9923], ["O", 0.3849, 0.2944, 0.8655], ["O", 0.0598, 0.6485, 0.3723], ["La", 0.8034, 0.1087, 0.908], ["Hf", 0.3432, 0.9117, 0.538], ["Hf", 0.9763, 0.9456, 0.1127], ["O", 0.6021, 0.8624, 0.0114], ["La", 0.5683, 0.0882, 0.4002], ["O", 0.0464, 0.4236, 0.2915], ["Hf", 0.1919, 0.5261, 0.3113], ["Hf", 0.3209, 0.3116, 0.4383], ["O", 0.8018, 0.4032, 0.2579], ["Hf", 0.0369, 0.3419, 0.4488], ["O", 0.9446, 0.1161, 0.127], ["O", 0.7326, 0.5128, 0.7292], ["Hf", 0.6681, 0.9259, 0.1717], ["O", 0.1708, 0.41, 0.0467], ["O", 0.0265, 0.9177, 0.2829], ["O", 0.7409, 0.0037, 0.3292], ["O", 0.9018, 0.9374, 0.9408], ["La", 0.564, 0.678, 0.3919], ["La", 0.9858, 0.8964, 0.7378], ["O", 0.5893, 0.0764, 0.8453], ["O", 0.3769, 0.0021, 0.938], ["O", 0.8972, 0.5834, 0.0436], ["O", 0.7113, 0.073, 0.0835], ["O", 0.1561, 0.5927, 0.6711], ["La", 0.537, 0.1786, 0.0157], ["O", 0.1425, 0.2441, 0.8563], ["O", 0.7614, 0.6123, 0.3882], ["La", 0.9144, 0.5768, 0.6642], ["Hf", 0.2172, 0.8922, 0.9785], ["O", 0.4459, 0.482, 0.0999], ["O", 0.1893, 0.7466, 0.882], ["O", 0.313, 0.9806, 0.3617], ["O", 0.6331, 0.0837, 0.6002], ["O", 0.9492, 0.198, 0.4047], ["O", 0.9009, 0.4382, 0.4921], ["O", 0.1674, 0.614, 0.1701], ["O", 0.3992, 0.549, 0.7063], ["O", 0.1574, 0.0302, 0.0813], ["La", 0.9066, 0.5725, 0.2434], ["O", 0.1804, 0.232, 0.3834], ["Hf", 0.9847, 0.2771, 0.776], ["Hf", 0.5123, 0.9183, 0.8615], ["O", 0.9973, 0.7452, 0.5765], ["Hf", 0.4787, 0.367, 0.2332], ["O", 0.9804, 0.9855, 0.5377], ["La", 0.0898, 0.2334, 0.058], ["O", 0.179, 0.8538, 0.4669], ["O", 0.5979, 0.771, 0.2251], ["O", 0.5081, 0.8997, 0.4748], ["La", 0.276, 0.1096, 0.7809], ["O", 0.9221, 0.7117, 0.8159], ["O", 0.2764, 0.5293, 0.8871], ["La", 0.7948, 0.7582, 0.9533], ["O", 0.6072, 0.2739, 0.1855], ["O", 0.6565, 0.2927, 0.9108], ["O", 0.3315, 0.4263, 0.3087], ["O", 0.266, 0.052, 0.5872], ["O", 0.4328, 0.2286, 0.3413], ["O", 0.7864, 0.909, 0.5844], ["O", 0.0614, 0.2958, 0.6226], ["Hf", 0.2946, 0.6713, 0.7737], ["O", 0.9404, 0.1008, 0.7549], ["O", 0.527, 0.0253, 0.2005], ["La", 0.3389, 0.0637, 0.1928], ["O", 0.8308, 0.8505, 0.1474], ["O", 0.3917, 0.2948, 0.5991], ["O", 0.6182, 0.7249, 0.5763], ["La", 0.4946, 0.6892, 0.055], ["O", 0.297, 0.7689, 0.6318], ["O", 0.4548, 0.9353, 0.6914], ["La", 0.1142, 0.0511, 0.427], ["O", 0.9227, 0.2729, 0.9433]]}, "run_times": ["r²SCAN and HSE06 on the channel's crystal in our DFT code (8 atoms): 120 s on 16 vCPUs (Intel Xeon).", "melt, quench and vibrations of the glass with PET-MAD, 6 runs (100 atoms): 1,805 to 3,463 s each on 4 vCPUs (AMD EPYC).", "r²SCAN relaxation of the glass in our DFT code, 6 runs (100 atoms): 272 to 474 s each on 16 vCPUs (AMD EPYC, Intel Xeon).", "levels of the glass in our DFT code, once with HSE06 and twice with dielectric-dependent PBE0, 6 runs (100 atoms): 453 to 999 s each on 16 vCPUs (AMD EPYC, Intel Xeon).", "melt and quench of the insulator on the channel with PET-MAD, 10 runs (212 atoms): 571 to 1,368 s each on 16 vCPUs (AMD EPYC, Intel Xeon).", "r²SCAN relaxation of the stack in our DFT code, 10 runs (212 atoms): 209 to 742 s each on 16 vCPUs (AMD EPYC, Intel Xeon)."]}